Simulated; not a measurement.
{"material": "amorphous SiO₂/largely crystalline HfO₂ with an oxide layer of 75% Y and 25% La", "family": "dipole layers between amorphous silica and largely crystalline hafnia", "design": {"dopant": "Y", "codopant": "La", "share": 25}, "added_cations_1e14_per_cm2": {"La": 1.81, "Y": 5.44}, "method": "Learned potentials made this structure. NEP89 quenched the two films, and PET-MAD relaxed them, and then, with every mass set to 25 u, melted the middle of the stack at 5000 K, held it at 3200 K for 4.5 ps, cooled it to 1400 K in 9 ps and then to 100 K, and relaxed it. r²SCAN at 500 eV (PAW, Γ point, dipole correction) then relaxed it for up to 12 steps, towards 0.12 eV/Å. Atoms tagged 0 stayed where the potentials put them, and those tagged 2 moved as one body. The undoped stacks' and crystalline oxides' values were calculated beforehand in the DFT code, with the same PAW files. A threshold shift is the vacuum step of a blank, which is the same stack with a layer of HfO₂, less this stack's.", "check_against_measurements": "This method missed its check: for six elements, differences between mean shifts were 0.32 V off, where 0.25 was allowed and predicting no change gives 0.44. That supports a large change's direction, and not its size. The other quantities are unchecked. Measured with Y alone, in other stacks: −0.14 V for 0.1 nm of its oxide, and −0.22 V for 0.7 nm (Zheng et al., IEEE Transactions on Electron Devices, 2022).", "limits": "There is no silicon channel, gate metal or fixed charge, and the layer was put at the interface by hand. The potentials have no explicit long-range electrostatics. PET-MAD's energies favour large dipoles more than r²SCAN's do, so it probably exaggerates differences between layers. The slab's free faces can set its gap. The melt's height is fixed by an assumed volume for each oxide, which the added thickness mostly repeats.", "note": "This is one small glass. Its step scatters from glass to glass by 0.6 to 1.2 V, depending on the layer, so only the mean of many is a prediction. A state's shares are as the DFT code divides it among the atoms, and another division would give other shares.", "zero_of_the_shifts": "The blank only adds HfO₂ to HfO₂, which should shift nothing, yet its vacuum step lies 0.26 ± 0.05 V from that of the stack with no layer, for an unknown cause. So the zero of these shifts is unsure by about that much, and those from the blank were mostly more negative than the measured ones.", "threshold_shift_of_all_cells_V": {"mean": -0.357, "standard_error": 0.072, "cells": 128, "mean_from_the_stack_with_no_layer": -0.092}, "r2SCAN": {"vacuum_step_hafnia_less_silica_eV": -1.929, "slab_gap_eV": 3.789, "highest_filled_state_shares": {"O": 0.95, "Si": 0.0, "Hf": 0.04, "Y": 0.0, "La": 0.0}, "lowest_empty_state_shares": {"O": 0.42, "Si": 0.0, "Hf": 0.58, "Y": 0.0, "La": 0.0}, "threshold_shift_V": 0.359, "largest_force_left_eV_per_angstrom": 0.137, "dopants": {"La": {"effective_coordination_number": 4.29, "oxygen_bond_angstrom": 2.398, "share_of_its_oxygens_on_Si": 0.82, "share_of_its_oxygens_on_Hf": 0.45}, "Y": {"effective_coordination_number": 4.97, "oxygen_bond_angstrom": 2.252, "share_of_its_oxygens_on_Si": 0.64, "share_of_its_oxygens_on_Hf": 0.55}}, "Si_O_Si_bridges": 37, "oxygens_on_one_Si": 22, "O_O_bonds": 0}, "structure_from_the_learned_potentials": {"cell_angstrom": [10.5, 10.5, 29.0], "elements": "O Si Si O O Si Si O O Si O O O O O O Si Si O O O O O Si O O O O O Si O O Si Si Si O O O O O Si O Si O O Si O Si O O O O O O Si Si Si O Si O Si O O O O O Si Si Si O O O O O O O Hf O O Hf Hf O Hf O Hf O O Hf O O O Hf O O Hf O Hf O O Hf O O O O Hf O O O Hf Hf O O O Hf O Hf O Hf O O O Hf O Hf O Hf O O O Hf O O Hf O O Hf O Hf O O O Hf O O O O O O Y La O O O Y Y La O O Y Y O O Y O", "tags": "01110110100100100000110011110000010110001101001101000110001101001101100012212112121121211212222111121122221221122221211121122112121112212211212211111111111111111111", "positions_angstrom": [[3.617, 1.126, 7.306], [1.412, 1.365, 10.679], [8.058, 3.56, 13.325], [8.351, 0.714, 10.398], [2.63, 7.328, 5.479], [9.254, 7.004, 14.6], [4.36, 4.453, 13.517], [6.095, 4.151, 5.716], [6.437, 7.898, 18.268], [1.507, 3.139, 6.102], [9.418, 0.23, 5.933], [4.409, 8.979, 10.692], [2.141, 4.634, 5.863], [0.182, 6.115, 5.925], [6.07, 2.79, 10.099], [10.441, 2.784, 5.769], [6.279, 2.517, 5.906], [1.749, 6.162, 6.255], [7.219, 9.412, 6.784], [8.988, 1.961, 7.856], [7.529, 3.759, 14.85], [9.672, 3.306, 13.472], [2.459, 2.173, 5.205], [8.832, 9.543, 6.885], [8.234, 6.223, 15.603], [6.463, 8.912, 12.282], [1.995, 8.223, 9.936], [4.129, 9.594, 13.364], [9.32, 8.074, 6.489], [2.61, 7.685, 8.574], [4.846, 8.746, 6.246], [6.202, 2.205, 7.505], [6.778, 5.261, 6.706], [8.656, 0.708, 15.647], [9.443, 6.507, 6.861], [0.211, 1.421, 9.632], [5.341, 0.812, 11.904], [1.699, 2.822, 7.697], [9.465, 6.393, 8.492], [7.808, 2.2, 5.454], [1.132, 8.719, 11.181], [5.443, 6.589, 10.964], [3.26, 8.761, 6.022], [10.093, 8.375, 10.672], [5.09, 1.649, 5.19], [9.194, 1.832, 6.231], [2.772, 1.62, 9.809], [5.024, 9.653, 12.03], [9.324, 9.931, 8.384], [0.014, 5.768, 10.841], [3.969, 6.852, 8.888], [2.619, 8.9, 7.5], [6.53, 4.688, 8.206], [8.434, 7.635, 13.353], [5.879, 2.357, 11.639], [3.077, 2.262, 8.333], [6.088, 8.315, 7.152], [6.265, 6.781, 6.662], [9.549, 6.813, 10.097], [5.428, 5.712, 13.73], [3.602, 1.123, 5.675], [4.833, 3.39, 12.345], [8.343, 5.433, 6.362], [1.749, 6.509, 7.862], [7.092, 0.42, 15.233], [1.26, 10.37, 11.419], [5.746, 3.326, 8.583], [9.269, 0.909, 9.092], [5.004, 7.658, 9.876], [5.972, 8.356, 8.785], [3.092, 10.142, 5.172], [4.138, 3.494, 8.433], [4.345, 3.024, 19.62], [0.311, 7.84, 21.804], [0.36, 9.592, 23.759], [3.314, 1.624, 17.446], [1.726, 9.59, 22.284], [1.435, 8.043, 12.592], [4.689, 9.915, 16.308], [6.975, 2.583, 22.303], [4.984, 8.105, 19.633], [5.564, 0.838, 21.814], [2.896, 3.238, 16.35], [6.561, 1.202, 18.147], [9.566, 4.334, 23.395], [7.048, 6.181, 20.23], [8.419, 9.588, 23.824], [5.605, 4.561, 19.7], [6.567, 4.249, 17.908], [8.086, 4.333, 22.016], [10.154, 8.202, 15.225], [6.975, 6.084, 22.302], [3.162, 9.588, 23.819], [8.42, 6.087, 23.824], [1.726, 2.589, 22.282], [2.889, 1.616, 14.818], [3.06, 10.12, 17.534], [8.85, 2.124, 16.481], [9.433, 4.289, 18.084], [6.978, 9.585, 22.298], [9.435, 2.222, 19.486], [8.961, 10.069, 16.811], [5.605, 2.583, 23.775], [5.559, 4.333, 21.816], [1.725, 6.09, 22.284], [2.841, 7.84, 22.0], [3.867, 5.176, 16.836], [8.089, 7.835, 22.011], [9.565, 7.836, 23.394], [2.645, 6.102, 18.235], [3.417, 8.068, 18.272], [5.56, 7.829, 21.816], [8.419, 2.583, 23.828], [9.567, 0.837, 23.393], [5.606, 6.082, 23.775], [0.102, 8.661, 17.159], [0.309, 4.339, 21.803], [5.276, 1.338, 19.711], [1.31, 6.964, 16.982], [1.112, 10.091, 18.486], [0.362, 2.589, 23.76], [10.492, 0.64, 19.801], [4.337, 6.112, 19.613], [4.308, 4.337, 23.397], [5.604, 9.586, 23.766], [8.132, 7.951, 19.695], [6.868, 2.752, 20.168], [2.843, 0.838, 21.998], [4.58, 3.59, 14.943], [4.308, 7.836, 23.397], [6.684, 9.385, 20.217], [9.344, 7.586, 18.235], [0.494, 4.045, 19.472], [2.839, 4.342, 22.0], [0.361, 6.087, 23.761], [7.969, 2.789, 18.29], [0.314, 0.843, 21.802], [4.309, 0.836, 23.395], [4.274, 10.112, 19.344], [9.299, 9.628, 20.024], [8.092, 0.836, 22.008], [6.94, 6.633, 12.246], [3.162, 2.589, 23.811], [3.162, 6.09, 23.816], [10.447, 5.901, 14.238], [7.819, 4.876, 12.441], [8.05, 6.959, 10.644], [2.845, 4.993, 13.324], [0.947, 1.7, 13.993], [8.545, 9.902, 12.202], [9.578, 0.544, 14.32], [1.838, 9.444, 16.062], [1.394, 2.402, 20.183], [9.666, 4.31, 15.858], [6.094, 5.123, 15.882], [2.123, 7.609, 14.674], [1.762, 4.144, 17.926], [1.306, 2.433, 11.904], [6.665, 9.782, 17.162], [0.75, 4.721, 12.487], [7.254, 2.331, 12.555], [1.103, 3.371, 15.404], [4.803, 0.78, 14.602], [1.488, 5.783, 19.958]]}, "structure_after_r2SCAN": {"cell_angstrom": [10.5, 10.5, 29.0], "elements": "O Si Si O O Si Si O O Si O O O O O O Si Si O O O O O Si O O O O O Si O O Si Si Si O O O O O Si O Si O O Si O Si O O O O O O Si Si Si O Si O Si O O O O O Si Si Si O O O O O O O Hf O O Hf Hf O Hf O Hf O O Hf O O O Hf O O Hf O Hf O O Hf O O O O Hf O O O Hf Hf O O O Hf O Hf O Hf O O O Hf O Hf O Hf O O O Hf O O Hf O O Hf O Hf O O O Hf O O O O O O Y La O O O Y Y La O O Y Y O O Y O", "tags": "01110110100100100000110011110000010110001101001101000110001101001101100012212112121121211212222111121122221221122221211121122112121112212211212211111111111111111111", "positions_angstrom": [[3.617, 1.126, 7.306], [1.444, 1.309, 10.626], [8.1, 3.487, 13.236], [8.358, 0.742, 10.386], [2.63, 7.328, 5.479], [9.363, 6.907, 14.409], [4.408, 4.403, 13.401], [6.095, 4.151, 5.716], [6.498, 7.541, 17.823], [1.507, 3.139, 6.102], [9.418, 0.23, 5.933], [4.388, 8.966, 10.642], [2.141, 4.634, 5.863], [0.182, 6.115, 5.925], [6.124, 2.737, 10.052], [10.441, 2.784, 5.769], [6.279, 2.517, 5.906], [1.749, 6.162, 6.255], [7.219, 9.412, 6.784], [8.988, 1.961, 7.856], [7.604, 3.678, 14.769], [9.71, 3.214, 13.35], [2.459, 2.173, 5.205], [8.832, 9.543, 6.885], [8.348, 6.124, 15.405], [6.446, 8.855, 12.239], [1.983, 8.259, 9.898], [4.127, 9.561, 13.296], [9.32, 8.074, 6.489], [2.61, 7.685, 8.574], [4.846, 8.746, 6.246], [6.202, 2.205, 7.505], [6.778, 5.261, 6.706], [8.875, 0.559, 15.42], [9.443, 6.507, 6.861], [0.232, 1.394, 9.607], [5.35, 0.768, 11.857], [1.699, 2.822, 7.697], [9.465, 6.393, 8.492], [7.808, 2.2, 5.454], [1.108, 8.702, 11.138], [5.426, 6.569, 10.949], [3.26, 8.761, 6.022], [10.074, 8.354, 10.644], [5.09, 1.649, 5.19], [9.194, 1.832, 6.231], [2.808, 1.553, 9.776], [5.024, 9.611, 11.968], [9.324, 9.931, 8.384], [0.022, 5.743, 10.811], [3.969, 6.852, 8.888], [2.619, 8.9, 7.5], [6.53, 4.688, 8.206], [8.489, 7.567, 13.216], [5.905, 2.305, 11.578], [3.077, 2.262, 8.333], [6.088, 8.315, 7.152], [6.265, 6.781, 6.662], [9.551, 6.789, 10.083], [5.463, 5.666, 13.657], [3.602, 1.123, 5.675], [4.853, 3.382, 12.195], [8.343, 5.433, 6.362], [1.749, 6.509, 7.862], [7.346, 0.179, 14.95], [1.259, 10.346, 11.414], [5.746, 3.326, 8.583], [9.271, 0.91, 9.081], [5.008, 7.644, 9.86], [5.972, 8.356, 8.785], [3.092, 10.142, 5.172], [4.138, 3.494, 8.433], [4.312, 2.944, 19.292], [0.385, 7.579, 21.397], [0.434, 9.33, 23.352], [3.77, 1.37, 17.393], [1.8, 9.329, 21.877], [1.452, 7.98, 12.5], [4.942, 9.664, 16.083], [7.049, 2.322, 21.895], [5.113, 7.853, 19.252], [5.637, 0.577, 21.407], [3.082, 3.036, 16.227], [6.656, 0.984, 17.731], [9.64, 4.073, 22.987], [7.143, 5.92, 19.84], [8.492, 9.326, 23.417], [5.631, 4.37, 19.329], [6.64, 4.036, 17.591], [8.16, 4.072, 21.608], [10.26, 8.107, 15.012], [7.049, 5.823, 21.895], [3.235, 9.327, 23.411], [8.494, 5.826, 23.417], [1.8, 2.328, 21.874], [3.046, 1.327, 14.924], [3.264, 9.848, 17.236], [9.038, 1.99, 16.195], [9.478, 4.125, 17.827], [7.052, 9.324, 21.89], [9.464, 2.019, 19.186], [9.206, 9.99, 16.635], [5.679, 2.322, 23.367], [5.633, 4.072, 21.409], [1.798, 5.829, 21.876], [2.915, 7.579, 21.593], [4.003, 4.941, 16.709], [8.163, 7.574, 21.603], [9.639, 7.575, 22.987], [2.708, 5.889, 17.98], [3.54, 7.831, 17.888], [5.634, 7.568, 21.408], [8.493, 2.322, 23.42], [9.641, 0.576, 22.986], [5.679, 5.82, 23.368], [0.271, 8.486, 16.91], [0.383, 4.077, 21.395], [5.192, 1.21, 19.143], [1.393, 6.733, 16.711], [1.322, 9.902, 18.205], [0.436, 2.328, 23.352], [10.551, 0.422, 19.402], [4.364, 5.931, 19.372], [4.382, 4.076, 22.989], [5.678, 9.324, 23.358], [8.274, 7.639, 19.328], [6.844, 2.513, 19.755], [2.917, 0.576, 21.591], [4.616, 3.456, 14.754], [4.382, 7.575, 22.989], [6.858, 9.064, 19.748], [9.385, 7.379, 17.79], [0.521, 3.807, 19.17], [2.913, 4.081, 21.593], [0.435, 5.826, 23.353], [8.02, 2.585, 17.961], [0.388, 0.582, 21.395], [4.383, 0.575, 22.987], [4.38, 9.832, 19.095], [9.458, 9.34, 19.629], [8.166, 0.575, 21.6], [6.965, 6.568, 12.176], [3.236, 2.327, 23.404], [3.236, 5.829, 23.408], [10.542, 5.795, 14.054], [7.816, 4.79, 12.348], [8.035, 6.917, 10.577], [2.914, 4.993, 13.197], [1.204, 1.475, 13.858], [8.522, 9.892, 12.169], [9.814, 0.397, 14.114], [1.998, 9.224, 15.8], [1.45, 2.145, 19.784], [9.864, 4.176, 15.638], [6.273, 5.128, 15.739], [2.308, 7.396, 14.432], [1.81, 3.917, 17.636], [1.427, 2.38, 11.847], [6.94, 9.489, 16.907], [0.81, 4.581, 12.35], [7.246, 2.252, 12.532], [1.348, 3.244, 15.116], [5.026, 0.661, 14.514], [1.517, 5.572, 19.643]]}, "run_times": ["melt and quench of 2 cells with the learned potential PET-MAD, 64 runs (164 atoms): 2,254 to 5,238 s each on 4 vCPUs (AMD EPYC, Intel Xeon).", "r²SCAN relaxation, 128 runs (164 atoms): 128 to 759 s each on 16 vCPUs (AMD EPYC, Intel Xeon).", "HSE06 single point, 4 runs (164 atoms): 476 to 512 s each on 16 vCPUs (AMD EPYC)."]}